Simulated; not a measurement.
{"formula": "AgMgGaF6", "space_group": "P-31c", "property": "point defect", "of": {"defect": "Ag on Mg's site"}, "method": {"name": "r²SCAN supercell at one k-point, searched from several starting structures in PBEsol, corrected for its size, and set against HSE06's band edges", "program": "VASP 6.6.1, with our DFT code for the band edges and the permittivity, and pydefect 0.10.1 for the correction"}, "notes": ["Where Ag has a partly filled d or f shell, its levels are less sure, since r²SCAN misplaces such a shell.", "The remaining notes are on the crystal's structure and ground state.", "r²SCAN puts Cu's and Ag's filled d levels too high, so such a compound's gap is typically 1 to 2 eV too narrow, and can close."], "caution": "Some of these results are doubtful; see the notes after them.", "structure": {"cell": {"a": 5.202, "c": 10.284}, "sites": [["Ag", "2b", 0, 0, 0], ["Mg", "2c", "1/3", "2/3", 0.25], ["Ga", "2d", "2/3", "1/3", 0.25], ["F", "12i", 0.0132, 0.3806, 0.6482]], "relaxed_in": "r²SCAN", "starting_structure": "a calculated one from the Alexandria database"}, "values": {"host_band_gap_eV": 4.56, "stable_charges": [0, -1, -3], "further_charges_may_be_stable": true, "transition_levels": [{"charges": "0/-1", "above_valence_band_eV": 1.66, "below_conduction_band_eV": 2.9}, {"charges": "-1/-3", "above_valence_band_eV": 4.48, "below_conduction_band_eV": 0.08}], "formation_energy_with_fermi_level_at_valence_band_top_eV": {"0": 0.47, "-1": 2.13, "-3": 11.1}, "formation_energy_with_fermi_level_in_mid_gap_eV": -0.15, "growth_for_these_energies": {"favours_the_defect": "most", "chemical_potentials_from_elements_at_0_K_eV": {"Ag": -1.02, "Mg": -8.54}, "in_equilibrium_with": ["the phases into which the crystal would decompose, in its place", "solid MgF₂ from the Materials Project", "solid AgF₂ from the Materials Project"]}, "opposite_growth": {"chemical_potentials_from_elements_at_0_K_eV": {"Ag": -0.04, "Mg": -6.57}, "in_equilibrium_with": ["the phases into which the crystal would decompose, in its place", "solid GaF₃ from the Materials Project", "solid MgF₂ from the Materials Project", "solid Ag₂MgGaF₇ (structure by analogy)", "solid Ag₂F from the Materials Project"], "adds_to_formation_energy_eV": 0.98}, "unpaired_electrons": {"0": 1, "-1": 0, "-3": 0}, "capture_of_a_carrier": {"charge_before": 0, "captures": "electron", "zero_phonon_line_eV": 2.9, "relaxation_energy_eV": 1.21, "mean_phonon_energy_meV": 43, "huang_rhys_factor": null, "classical_barrier_to_nonradiative_capture_eV": 0.58, "emission_peak_if_radiative_eV": 1.68, "emission_width_at_300_K_eV": 0.65}}, "ground_state": {"method": "r²SCAN", "program": "our DFT code", "energy_above_hull_meV_per_atom": 28, "magnetic_order": "none"}, "notes_on_the_results": {"notes": ["Charges from +1 to −3 were calculated, in a supercell of 72 atoms whose images lie 10.3 Å apart. There, at one mean-value k-point, away from Γ, VASP relaxed 21 defect structures with PBEsol, and then, with r²SCAN, the best at each charge that the defect held. A relaxation stops, often at its first step in the second functional, once it is predicted to gain under 4 meV more in the first or 8 meV in the second, and that gain is counted. One that runs out of steps may have up to 50 meV left. The size correction (after Kumagai and Oba) uses a static permittivity of 5.6.", "Aligned by the mean electrostatic potential, HSE06's valence-band top lies 1.13 eV below r²SCAN's, and its conduction-band bottom 0.55 eV above r²SCAN's, whose gap is 2.88 eV with the supercell's settings. Unless it is said below, a deep level stays put while those edges move, so its depth changes by that edge's shift.", "The level (−1/−3) is where those two charges cross, but the charge −2 may be stable between them, since the search for a trapped hole found only one that has at most a quarter of its orbital on any one atom, and whose depth this method can't give. Such a carrier can still be a small polaron that one atom shares with its neighbours. By r²SCAN or r²SCAN+rVV10, with the self-interaction taken out, most that we examined had over two thirds of their orbital on seven atoms. The charge of −1 may not be stable at all, since the state at a charge of −2 may lie lower. It isn't clear whether one of its orbitals shifts with a band edge from r²SCAN to HSE06, which leaves its donor level (between 3.77 and 4.56 eV below the conduction-band bottom) unsettled.", "At a charge of −1, it has 6 F at 2.28 to 2.57 Å, where Mg had 6 F at 1.99 Å, and lies 0.9 Å off the site. At a charge of 0, with one unpaired electron and 44% of the atoms' spin on one Ag, it has 6 F at 2.17 to 2.36 Å, where Mg had 6 F at 1.99 Å. At a charge of +1, with two unpaired electrons, it has 6 F at 2.18 to 2.28 Å, where Mg had 6 F at 1.99 Å. At a charge of −3, it has 4 F at 2.30 to 2.57 Å, 1 Ga at 2.56 Å and 2 Ag at 2.60 to 2.70 Å, where Mg had 6 F at 1.99 Å (of which 2 F are now 2.88 to 3.00 Å away), and lies 0.8 Å off the site, and 2 F atoms have moved 1.6 to 2.0 Å off their sites.", "These energies put the crystal 28 meV per atom above its competing phases of other formulas, which is within the functional's error, so it is taken as level with them, which narrows the chemical potentials' range or fixes them.", "At a charge of 0 the defect can capture an electron from the conduction-band bottom, which frees 2.90 eV. The atoms then move, by 13.4 amu^½ Å in mass-weighted distance, and give 1.21 eV to phonons, so the emission peaks at 1.68 eV. Of that relaxation, 0.48 eV is the correction for the cell's size, mostly for the ions' polarisation beyond it. The motion and its forces are only those within the cell. By the forces that set off that motion, the phonons' mean energy is 43 meV, and so the Huang–Rhys factor is 28. That makes the band 0.54 eV wide at half its height in the cold, and 0.65 eV at 300 K. The two states' parabolas cross 0.58 eV up, which is the classical barrier to capture without light. Any error in HSE06's gap passes into these energies. Stiff modes rule the phonons' mean energy, and far softer ones the atoms' motion, so that Huang–Rhys factor can't be trusted. In our tests in GaN, this method's emission peaks were 0.15 to 0.9 eV too low.", "These further numbers aren't settled. A state at a charge of −2 isn't counted, since a carrier might trap itself more deeply. If it is counted, then by r²SCAN's own states, at +1, 0, −1, −2 and −3, the metastable (−2/−3) lies 1.21 eV below the conduction-band bottom. At a charge of −2 the search for a trapped hole found one that is bound by 3.34 eV, but only 25% of it lies on its leading atom.", "The energy at a charge of +1 turns on whether one of its orbitals shifts with a band edge from r²SCAN to HSE06, so neither that nor its levels are settled. Whether a charge more positive than 0 is stable isn't known, since that turns on an energy that this method can't give.", "These numbers aren't settled, and are only for information. With the Fermi level at the valence-band top, the formation energy came out at −0.32 eV at a charge of +1. Counted from the valence-band top, the runs put the level (+1/0) at 0.79 eV.", "F₂ is taken as no richer than at 1000 K and 1 bar, and all else is at 0 K. With the Fermi level less than 2.43 eV below the conduction-band bottom its energy is below zero, so it would form until it had pushed the Fermi level back.", "The size correction reaches 1.8 eV, so the energy at a charge of −3 is less sure. The level (−1/−3) lies inside r²SCAN's own conduction band, and would leave the gap if it moved with that edge to HSE06's. The level (−1/−3) lies so near the conduction-band bottom that the charge −3 may not be stable. Each charge's spin was chosen at a k-point that splits degenerate levels, and in PBEsol unless another came close there, so a higher one may be the true one. Only the nearest neighbours are listed, so longer bonds may be left out. HSE06 often makes so wide a gap too narrow, by a few tenths of an eV or, in the widest, by over 2 eV, so levels may lie further from one edge or both than is given, and one just inside the true gap may be missed. The edges' error also passes into the formation energies of charged states, and of those with a shallow or localised carrier."], "on_the_method": {"known_error": "This sort of defect wasn't checked systematically, but donors' levels deeper than 0.1 eV were 0.4 eV from measured ones on average, and anion vacancies' 0.6 eV; formation energies were 0.5 eV off for Schottky and Frenkel pairs, nearly all in halides, and a like calculation of neutral oxygen vacancies was 0.8 eV off."}}, "run_times": {"this_property": ["Our DFT code, r²SCAN single point, 2 runs (18 atoms): 8 s (48 k-points) and 14 s (196 k-points) on 4 vCPUs (AMD EPYC).", "Our DFT code, HSE06 single point with band energies (18 atoms, 48 k-points, bands at 2 k-points): 78 s on 16 vCPUs (Intel Xeon).", "Our DFT code, r²SCAN single point with band energies (18 atoms, 108 k-points, bands at 4 k-points): 12 s on 4 vCPUs (AMD EPYC).", "Our DFT code, r²SCAN DFPT Γ-point phonons, permittivity and Born charges with their ground state (18 atoms, 75 k-points, further k-points of its own for the field's response): 42 s on 16 vCPUs (AMD EPYC).", "pydefect, finite-size charge corrections, 32 runs: 1 to 3 s each on 4 vCPUs, summing to 70 s.", "Its runs, timed or not, include those on the perfect crystal, and any on an element, but not those behind its hull of competing phases."]}}